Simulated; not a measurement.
{"formula": "KNaBi2Cl8", "space_group": "P2/m", "property": "band gap", "method": {"name": "HSE06, without phonons or spin–orbit coupling, but for the values that name the coupling", "program": "dft", "known_error": "In our tests on 56 compounds of Tl, Pb or Bi, HSE06 without spin–orbit coupling missed the measured gap by 0.5 eV on average, and was usually too wide."}, "notes": ["The change that spin–orbit coupling makes to the gap is from HSE06 made self-consistent with it.", "In our tests on 16 gaps under 4 eV, HSE06 with the coupling was 0.2 eV narrower than measured on average, and it can be 1 eV narrower in an ionic crystal.", "Coordinates of k are in the reciprocal axes of the conventional cell."], "structure": {"cell": {"a": 6.439, "b": 8.377, "c": 6.637, "beta": 93.24}, "sites": [["K", "1a", 0, 0, 0], ["Na", "1b", 0, 0.5, 0], ["Bi", "2l", 0.5, 0.2562, 0.5], ["Cl", "2m", 0.2668, 0, 0.6291], ["Cl", "2n", 0.2608, 0.5, 0.6454], ["Cl", "4o", 0.2628, 0.2706, 0.1592]], "relaxed_in": "r²SCAN+rVV10", "starting_structure": "a calculated one from the Alexandria database"}, "values": {"band_gap_eV": 3.35, "gap_type": "indirect", "valence_top_at": "zone-boundary point k = (0.5, 0, 0)", "conduction_bottom_at": "Γ", "least_direct_gap_eV": 3.38, "least_direct_gap_at": "zone-boundary point k = (0.5, 0, 0)", "band_gap_with_spin_orbit_eV": 2.77, "gap_type_with_spin_orbit": "direct, or nearly so", "least_direct_gap_with_spin_orbit_eV": 2.77}, "ground_state": {"method": "r²SCAN+rVV10", "program": "dft", "energy_above_hull_meV_per_atom": 54, "band_gap_eV": 2.8, "band_gap_with_spin_orbit_eV": 2.27, "magnetic_order": "none"}, "run_times": {"this_property": ["HSE06 single point with band energies, 2 runs (12 atoms): 12 s (12 k-points, bands at 2 k-points) and 19 s (36 k-points, bands at 6 k-points) on 16 vCPUs (Intel Xeon).", "HSE06+SOC single point with band energies (12 atoms, 12 k-points, bands at 2 k-points): 70 s on 16 vCPUs (Intel Xeon).", "Together these used 27 vCPU-minutes."]}}